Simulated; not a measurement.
{"formula": "MnFeSiO4", "space_group": "Pnma", "property": "altermagnetism and spin splitting", "method": {"name": "r²SCAN+U (U = 1.7 eV on Mn and 2.5 eV on Fe)", "program": "dft", "known_error": "Its classing of a given order agreed with a second analysis for all 137 antiferromagnets in our tests, and r²SCAN overstated the largest splitting by 40% in the one metal that we set against photoemission (Yang et al., arXiv:2405.12575)."}, "notes": ["These values belong to the calculated collinear order, which may well not be the real one, and another order would have others.", "The remaining notes are on the crystal's structure and ground state.", "In our tests on oxides, the gap in r²SCAN with a U missed measured ones by 0.5 eV on average, and was about as often too wide as too narrow.", "r²SCAN+U can choose the wrong magnetic order, or give one to a crystal that really has none."], "values": {"is_altermagnet": true, "largest_spin_moment_within_a_sphere_μB": 4.25, "wave_type": "d", "mean_splitting_in_the_top_1_eV_of_filled_states_eV": 0.005, "mean_splitting_in_the_bottom_1_eV_of_empty_states_eV": 0.036, "largest_splitting_in_those_filled_states_eV": 0.04, "is_clearly_below_other_sorts_of_order": null, "best_other_order_less_best_altermagnet_meV_per_magnetic_atom": 1.5}, "structure": {"cell": {"a": 10.438, "b": 6.2, "c": 4.881}, "sites": [["Mn", "4a", 0, 0, 0], ["Fe", "4c", 0.2184, 0.25, 0.4817], ["Si", "4c", 0.3998, 0.25, 0.9311], ["O", "4c", 0.0451, 0.25, 0.7062], ["O", "4c", 0.4048, 0.25, 0.2627], ["O", "8d", 0.1686, 0.5387, 0.2912]], "relaxed_in": "r²SCAN+U (U = 1.7 eV on Mn and 2.5 eV on Fe)", "starting_structure": "a calculated one from the Materials Project"}, "ground_state": {"method": "r²SCAN+U", "program": "dft", "energy_above_hull_meV_per_atom": 8, "magnetic_order": "antiferromagnetic"}, "notes_on_the_results": {"notes": ["In the calculated order, spins are parallel out to 3.32 Å, and opposed in all of the Fe–Mn pairs at 3.62 Å and in all at 3.74 Å. The real crystal's pattern can be another.", "It is an altermagnet, of d-wave type. No translation or inversion takes one spin's atoms to the other's, but a twofold screw rotation does. So the two spins' bands are split, with a sign that changes across two surfaces through Γ. Of the orders that were searched, the best that isn't an altermagnet lies 1.5 meV per Mn or Fe atom higher. An order that alternates from cell to cell is no altermagnet. For each of the 7 distinct ways to double the cell, the one that is most like this order was also run, with no atom moved from this order's own relaxed structure. The lowest of those, which alternates across the (010) planes, lies 3.2 meV per Mn or Fe atom higher. The energy that is given for the best other order counts the lowest of the doubled cells too.", "The splittings leave out spin–orbit coupling, and are between each band and the same band of the other spin at its k-point. A mean splitting is over a mesh of 251 k-points that is skewed to keep off the planes where symmetry allows no splitting. The largest splitting found in the top 1 eV of the filled states is 0.040 eV, between −0.98 and −0.94 eV from the valence top, at a point near k = (0.34, 0.35, 0.14). Bands are paired in order of energy, which understates a splitting where they cross. Here k is in the reciprocal axes of the conventional cell."]}, "run_times": {"this_property": ["r²SCAN+U single point with band energies (28 atoms, 120 k-points, bands at 125 k-points, spin-polarised): 45 s on 16 vCPUs (AMD EPYC).", "r²SCAN+U single point (28 atoms, 64 k-points, spin-polarised): 25 s on 4 vCPUs (AMD EPYC 9R45).", "r²SCAN+U single point, 7 runs (56 atoms, 32 k-points, spin-polarised): 26 to 70 s each on 16 vCPUs, summing to 5.4 min.", "Together these used 1.7 vCPU-hours."]}}